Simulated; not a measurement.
{"formula": "NaGe2N3", "space_group": "Cmc2_1", "property": "dielectric response", "method": {"name": "r²SCAN perturbation theory, at 0 K", "program": "dft", "known_error": "In our tests against measurements, in r²SCAN, electronic permittivities of main-group and closed-shell compounds were typically 4% too high (65 crystals), and static ones under 20 were 4% off (85, mostly measured at room temperature)."}, "notes": ["The indices and the reflectance, at normal incidence, hold well below the gap and above the vibrations, and the polarisability is by Clausius and Mossotti's relation. A single permittivity is a mean over directions, and the single index and the reflectance follow from the mean electronic permittivity. The principal indices are listed lowest first, and the birefringence is their spread.", "Tensors have x along a and y in the plane of a and b, and a Born tensor is that of the atom at its site's listed position, with a row for each direction of the field. An element's sites are numbered in the structure's order.", "The listed frequencies are harmonic, at Γ and transverse, with each degenerate set given once. Stability away from Γ wasn't calculated.", "The static permittivity is for a cell that keeps its shape, so it leaves out any part from a piezoelectric strain.", "The remaining notes are on the crystal's structure and ground state.", "The gap in r²SCAN is typically 20 to 30% too narrow, by our tests."], "caution": "Some of these results are doubtful; see the notes after them.", "values": {"static_permittivity": 9.07, "electronic_permittivity": 4.67, "ionic_permittivity": 4.41, "refractive_index": 2.16, "principal_refractive_indices": [2.123, 2.145, 2.211], "birefringence": 0.088, "reflectance_below_the_gap": 0.135, "electronic_polarisability_Å3_per_formula_unit": 9.6, "static_permittivity_tensor": [[9.34, 0, 0], [0, 8.39, 0], [0, 0, 9.49]], "electronic_permittivity_tensor": [[4.89, 0, 0], [0, 4.51, 0], [0, 0, 4.6]], "born_charges_e": [{"site": "Na", "mean": 1.04, "tensor": [[1.03, 0, 0], [0, 1.06, 0.03], [0, 0.02, 1.02]]}, {"site": "Ge", "mean": 3.32, "tensor": [[3.6, 0.34, -0.17], [-0.41, 3.12, -0.11], [0.22, -0.01, 3.24]]}, {"site": "N1", "mean": -2.42, "tensor": [[-3.74, 0, 0], [0, -1.77, 0], [0, -0.01, -1.76]]}, {"site": "N2", "mean": -2.63, "tensor": [[-2.25, 0.63, 0.49], [0.68, -2.76, 0.08], [0.32, 0.18, -2.88]]}], "infrared_active_frequencies_cm-1": [156, 188, 206, 217, 228, 242, 245, 259, 269, 307, 316, 340, 343, 359, 390, 400, 511, 523, 668, 703, 710, 749, 794, 796, 922], "permittivity_that_each_adds": [0.02, 0.12, 0.0, 0.0, 0.13, 0.04, 0.03, 0.0, 0.0, 0.4, 0.61, 0.0, 0.03, 0.13, 0.7, 0.1, 0.23, 0.06, 0.6, 0.36, 0.52, 0.05, 0.12, 0.0, 0.16], "other_optical_frequencies_cm-1": [163, 212, 246, 298, 382, 731, 789, 923], "highest_polar_longitudinal_frequency_cm-1": 996}, "structure": {"cell": {"a": 9.873, "b": 5.778, "c": 5.124}, "sites": [["Na", "4a", 0, 0.1623, 0], ["Ge", "8b", 0.1681, 0.3434, 0.4676], ["N", "4a", 0, 0.243, 0.5371], ["N", "8b", 0.2091, 0.3679, 0.1125]], "relaxed_in": "r²SCAN", "starting_structure": "a calculated one from the Materials Project"}, "ground_state": {"method": "r²SCAN", "program": "dft", "energy_above_hull_meV_per_atom": 0, "magnetic_order": "none"}, "notes_on_the_results": {"notes": ["The k-mesh may be coarse for the vibrations. It wasn't refined further, since a small error in their forces would change the static permittivity by under 4%.", "Of the 4.41 that the ions add to the mean permittivity, 0.70 comes from the vibration at 390 cm⁻¹ (kinetic energy 88% N and 12% Ge), 0.61 from that at 316 cm⁻¹ (86% N) and 0.60 from that at 668 cm⁻¹ (87% N and 13% Ge). The lowest vibration that adds 0.1 or more is at 188 cm⁻¹ (85% Na and 13% Ge), and adds 0.12. The polar vibrations' mean frequency, weighted by what each adds and taken over inverse squares, is 391 cm⁻¹.", "The lowest optical vibration's kinetic energy is 65% Ge, 18% Na and 18% N, and the highest one's 95% N."]}, "run_times": {"this_property": ["r²SCAN DFPT Γ-point phonons, permittivity and Born charges with their ground state (12 atoms, 72 k-points, further k-points of its own for the field's response): 3.6 min on 4 vCPUs (AMD EPYC 7571)."]}}